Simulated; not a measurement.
{"property": "core-level binding energies and their shifts (XPS)", "surface": "bare NiSi(010), in the setting Pnma, whose b is the shortest axis", "species": "HNMe2 (dimethylamine), adsorbed whole. Its N is bonded to 1 Si of the surface.", "structure_from": "r²SCAN+rVV10 in our DFT code relaxed it, after a search with a learned potential. It's the lowest structure found in which the adsorbate stays whole, and its reactions, which may lead lower, weren't searched for. In that functional it lies at -1.77 eV from the clean slab and the free adsorbate.", "series": ["Core levels after adsorption of ammonia and the methylamines on bare NiSi(010), in the setting Pnma, whose b is the shortest axis, changing the number of methyl groups", "Core levels after adsorption of the secondary amines on bare NiSi(010), in the setting Pnma, whose b is the shortest axis, changing the alkyl groups", "Core levels after adsorption of HNMe2 on bare silicides and aluminides, changing the compound"], "slab": "The slab was cut from the bulk crystal, with 5 atomic layers. The lowest 2 are held at the bulk's places. Here its cell has 40 Ni, 40 Si, 2 C, N and 7 H in all, on 1.13 nm², which makes 0.89 of the added species per nm². This five-layer slab takes a (1×2) distortion of up to 0.5 Å, which is calculated and not a measured one, and an adsorbate can change it. The clean face is metastable, as a rearranged form of a slab of 80 atoms lies about 0.1 eV lower in r²SCAN+rVV10.", "definition": "A binding energy is the energy that takes one electron out of that atom's core shell, with the other electrons relaxed and the nuclei held, as in the main line of an X-ray photoelectron spectrum (XPS). It counts from the Fermi level. For a shift from a gas, the clean face's work function is added. A shift is this line less the other, so that a positive one is a higher binding energy. Its initial-state part is the change in the depth of the shell's Kohn–Sham level without a hole, and its final-state part is the rest, which is negative where the hole is better screened. Satellites, multiplets and vibrations are left out.", "method": "Plane-wave PAW DFT in VASP 6.6.1, in r²SCAN, RPBE and PBEsol, all on that one structure, with a cutoff of 450 eV, real-space projectors, Gaussian smearing of 0.15 eV, a shifted 3×3 mesh, and the Coulomb kernel cut off across the vacuum. The PAW files are Ni, Si_GW, C, N_GW and H. Each energy is the difference of two self-consistent total energies, with and without the hole (ΔSCF). The hole is spherical and has no spin, and the rest of the core is frozen. The runs have no spin. The electron goes to the Fermi level. Our own classical correction, for a charge and its mirror image with the calculated dipole, takes out the repulsion of the hole's periodic images. Charges are Bader's, from critic2, and count the hole's own. They're only a rough guide to a shift, since a hole makes its atom's basin swell, and the border between two atoms of one element moves easily. So a species' gain of Bader electrons overstates what the hole draws from the slab, most of all where its atom is bonded to the surface. A bond here is a distance within about 0.4 Å of the sum of two covalent radii.", "scale": "The calculation gives only differences, so each functional is made to match one measured line of each element, which no shift depends on: N 1s at 405.52 eV in NH3 gas (as given by Jana and Herbert, 2023); C 1s at 290.84 eV in CH4 gas (as given by Wang and Chong, 2025); Si 2p3/2 at 107.1 eV in SiH4 gas (our estimate from the 107.3 eV that Ozaki et al., 2016 give for Si 2p, which we take for the doublet's centre); Ni 2p3/2 at 852.8 eV from the Fermi level in NiAl (as given by Hsu et al., 1988).", "known_errors": "Our lab check was on faces of metals, clean and with atoms or small molecules. r²SCAN missed 19 measured shifts of the substrate's own top atoms by 0.07 eV on average, or 20% of their mean size (RPBE by 0.06 eV and PBEsol by 0.06 eV), and by 0.1 at most, and had the right sign in 15 of the 15 of 0.2 eV or more. It missed 34 binding energies by 0.20 eV on average, or 0.05% (RPBE by 0.26 eV and PBEsol by 0.27 eV), and by 0.7 at most. In a change of those from one species or surface to another it missed by 0.29 eV, or 23% of the changes' mean size. That met our own marks. It had no case like this one, with such a species on this sort of substrate, so these values' errors may be larger. The scale of Ni is set in a metallic crystal, and carries over to other materials less well. On such scales r²SCAN's binding energies of gases were off from measurements by -0.1 to +0.1 eV for Sn, -1.2 to -0.3 eV for Ti, -1.1 to -0.3 eV for Cr, +0.3 to +0.4 eV for Fe and +0.2 to +0.9 eV for Co (at most 0.3%), and no other element was tested. A distance between such a line and another element's has that error too, and shifts between like compounds should be surer. On the molecules by which we chose the PAW files, r²SCAN's shifts differed on average from those of all-electron PySCF, whose whole core relaxes, by 0.04 eV for N (1%; 8 molecules; 0.02 eV in the final-state part alone), 0.05 eV for C (1%; 10 molecules; 0.03 eV in the final-state part alone), 0.18 eV for Si (7%; 6 molecules; 0.11 eV in the final-state part alone) and 0.08 eV for Ni (8%; 3 molecules; 0.23 eV in the final-state part alone). In tests on Al, Cu or Ru, a line moved by 0.02 eV on average and 0.07 at most with the holes twice as far apart, at the same coverage (6 holes, in PBEsol); by 0.01 eV on average and 0.02 at most with a finer k-mesh (6 holes, in PBEsol); by 0.04 eV on average and 0.14 at most with a cutoff of 600 eV and exact projectors (6 holes, in r²SCAN). At the top of a tall species the holes' distance moved one by 0.11 eV. No thicker slab of a metal was tested. No shift of a surface species from a free molecule was checked against measurements, and such a one also has the error of the face's vacuum level. The lines are for this coverage, and include the field of the species in the other cells. In three PBEsol tests outside metals, a quarter of the coverage moved a line by 0.14 to 0.37 eV, or 14 to 27% of the species' change to the vacuum level. A line also depends on its structure: bonds 0.02 Å shorter moved one molecule's Hf 4f by 0.22 eV.", "substrate": {"about": "Its own lines are of a hole in a supercell of 96 atoms of the bulk crystal, at the slab's calculated lattice. The scales' crystals have lattices of their own, so even a pure metal's line can differ a little from the one that sets its scale.", "binding_energy_eV": {"Ni 2p3/2": {"r²SCAN": 853.74, "RPBE": 853.68, "PBEsol": 853.66}, "Si 2p3/2": {"r²SCAN": 99.57, "RPBE": 99.68, "PBEsol": 99.77}}, "clean_face's_work_function_eV": {"r²SCAN": 4.72, "RPBE": 4.54, "PBEsol": 4.73}, "work_function_with_the_species_in_r²SCAN_eV": 3.71}, "lines": [{"line": "N 1s", "atom": "N1", "which_is": "N in HNMe2, bonded to H and 2 C, and to Si of the surface", "atoms_like_it_with_itself": 1, "bond_lengths_ang": {"H": [1.03], "C": [1.48, 1.48], "surface Si": [1.96]}, "height_over_the_clean_face's_outermost_heavy_atom_ang": 1.8, "binding_energy_eV": {"r²SCAN": 401.04, "RPBE": 401.02, "PBEsol": 401.05}, "shifts": [{"from": "free HNMe2's N bonded to H and 2 C", "eV": {"r²SCAN": 0.9, "RPBE": 0.72, "PBEsol": 0.82}, "initial-state_part_in_r²SCAN_eV": 3.88, "final-state_part_in_r²SCAN_eV": -2.98}], "in_r²SCAN": {"bader_charge_without_and_with_the_hole_e": [-1.37, -1.32], "species'_gain_of_bader_electrons_with_the_hole": 0.38, "correction_for_the_hole's_images_already_included_eV": -0.03}}, {"line": "C 1s", "atom": "C2", "which_is": "C in HNMe2, bonded to 3 H and N", "atoms_like_it_with_itself": 2, "bond_lengths_ang": {"H": [1.09, 1.09, 1.09], "N": [1.48]}, "height_over_the_clean_face's_outermost_heavy_atom_ang": 2.5, "binding_energy_eV": {"r²SCAN": 286.34, "RPBE": 286.3, "PBEsol": 286.23}, "shifts": [{"from": "free HNMe2's C bonded to 3 H and N", "eV": {"r²SCAN": -0.34, "RPBE": -0.52, "PBEsol": -0.44}, "initial-state_part_in_r²SCAN_eV": 2.06, "final-state_part_in_r²SCAN_eV": -2.4}], "in_r²SCAN": {"bader_charge_without_and_with_the_hole_e": [0.21, -0.82], "species'_gain_of_bader_electrons_with_the_hole": 0.35, "range_of_the_like_atoms'_initial-state_shifts_from_this_one_eV": [0.0, 0.09], "correction_for_the_hole's_images_already_included_eV": -0.05}}, {"line": "Si 2p3/2", "atom": "Si3", "which_is": "surface Si bonded to 4 Ni and Si, and to N of the species", "atoms_like_it_with_itself": 1, "bond_lengths_ang": {"Ni": [2.24, 2.34, 2.37, 2.4], "Si": [2.46], "species N": [1.96]}, "height_over_the_clean_face's_outermost_heavy_atom_ang": 0.0, "binding_energy_eV": {"r²SCAN": 99.81, "RPBE": 99.88, "PBEsol": 99.98}, "shifts": [{"from": "the substrate's own line", "eV": {"r²SCAN": 0.25, "RPBE": 0.21, "PBEsol": 0.21}, "initial-state_part_in_r²SCAN_eV": 0.15, "final-state_part_in_r²SCAN_eV": 0.1}], "in_r²SCAN": {"bader_charge_without_and_with_the_hole_e": [0.74, -0.01], "correction_for_the_hole's_images_already_included_eV": 0.0}}], "agreement_of_the_functionals": {"shifts_whose_sign_they_agree_on": 3, "shifts_whose_sign_they_disagree_on": 0, "their_mean_span": "0.13 eV, or 27% of the shifts' mean size"}, "clean_face's_top_atoms'_binding_energies_in_r²SCAN_eV": ["Si bonded to 4 Ni and Si, 0.0 Å deep: 98.99", "Si bonded to 5 Ni, 0.0 Å deep: 99.49", "Si bonded to 6 Ni and Si, 1.7 Å deep: 99.35"], "structure": {"about": "In Å, with z along the outward normal. The atoms with lines are numbered, and the rest of the species and the slab's nearest atoms follow.", "cell_ang": [[10.179, 0.0, 0.0], [0.0, 11.095, 0.0], [0.0, 0.0, 21.0]], "atoms": ["N1 0.00 0.00 0.00", "C2 1.25 0.47 0.65", "Si3 -0.26 0.72 -1.80", "C -1.18 0.29 0.86", "H -2.07 -0.14 0.41", "H -1.02 -0.13 1.85", "H -1.30 1.37 0.92", "H 0.07 -1.01 -0.14", "H 2.10 0.19 0.03", "H 1.34 0.02 1.64", "H 1.20 1.56 0.73", "Ni -1.96 2.18 -1.88", "Ni -1.83 -0.34 -3.17", "Ni 0.62 2.91 -1.96", "Ni 0.72 -0.94 -3.25", "Si 1.65 1.26 -3.25", "Si 2.31 -2.02 -1.82", "Ni 3.16 2.15 -1.85", "Si -2.79 -1.99 -1.78", "Ni 0.60 -3.42 -1.85", "Si -0.95 3.17 -3.55", "Si -0.21 0.19 -5.04", "Si 4.86 0.72 -1.79", "Ni 3.27 -0.35 -3.21", "Si -3.45 1.29 -3.30"]}, "run_times": ["the ground state of a slab in VASP, in PBEsol and then RPBE and then r²SCAN (90 atoms): 1,063 s on 16 vCPUs (AMD EPYC).", "a core hole of a slab in VASP, in PBEsol and then RPBE and then r²SCAN, 3 runs (90 atoms): 1,164 to 2,407 s each on 16 vCPUs (AMD EPYC)."]}